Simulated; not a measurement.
{"formula": "Fr2CuInCl6", "space_group": "Fm-3m", "property": "effective masses", "method": {"name": "r²SCAN+rVV10 without spin–orbit coupling or phonons, as the bare bands' conductivity masses, averaged over each edge's carriers at 300 K", "program": "The DFT code and BoltzTraP2 26.3.1", "known_error": "Our tests don't cover masses that fail their checks, or that are from a gap under 0.1 eV."}, "notes": ["Carrier masses, by BoltzTraP2 on the DFT code's bands in r²SCAN+rVV10 without spin–orbit coupling, whose gap is 0.07 eV. They are averaged over the carriers in all of a band edge's valleys at 300 K, with one relaxation time. The figures in these notes are only a guide, and aren't given as values.", "The remaining notes are on the crystal's structure and ground state.", "Nearly all the compounds of Fr from which the hull is built are copies of like elements' compounds, so a missing competing phase is likelier than usual.", "r²SCAN binds monovalent Cu in halides too weakly against divalent Cu and the metal, by 0.3 to 0.5 eV for each Cu atom in our tests against measurement. So it makes the real CuCl, CuBr and CuI unstable, and halides with less Cu too stable.", "r²SCAN+rVV10 puts Cu's and Ag's filled d levels too high, so such a compound's gap is typically 1 to 2 eV too narrow, and can close."], "caution": "Some of these results are doubtful; see the notes after them.", "structure": {"cell": {"a": 10.215}, "sites": [["Fr", "8c", 0.25, 0.25, 0.25], ["Cu", "4a", 0, 0, 0], ["In", "4b", 0.5, 0.5, 0.5], ["Cl", "24e", 0.2486, 0, 0]], "relaxed_in": "r²SCAN+rVV10", "starting_structure": "a guess, made by putting other elements into another crystal's structure, with its cell estimated from like compounds, by learned potentials and a fit to DFT's volumes"}, "values": {"electron_mass_mₑ": null, "hole_mass_mₑ": null}, "ground_state": {"method": "r²SCAN+rVV10", "program": "dft", "energy_above_hull_meV_per_atom": 22, "magnetic_order": "none"}, "notes_on_the_results": {"notes": ["Electrons, whose edge lies at Γ: 0.27 mₑ in all directions. Their density-of-states mass, with all bands and valleys, is 0.27 mₑ. At the edge's own wavevector, the next band lies 4.53 eV higher. Among the states within 0.1 eV of the edge, that vertical distance falls to about 4.41 eV.", "Holes, whose edge lies at Γ: 1.45 mₑ in all directions. Their density-of-states mass, with all bands and valleys, is 7.44 mₑ. Two bands meet at the edge, to within 5 meV.", "With a gap under 0.1 eV the masses are unsure, since a slight error in the levels could close it, or change a light mass greatly."]}, "run_times": {"this_property": ["r²SCAN+rVV10 single point with band energies, 2 runs (10 atoms, 6×6×6 k-mesh): 28 s (bands at 1 k-point) and 36 s (bands at 16 k-points) on 4 vCPUs (Intel Xeon).", "r²SCAN+rVV10 single point with band energies, 5 runs (10 atoms, 6×6×6 k-mesh): from 9 s (bands at 161 k-points) to 34 s (bands at 320 k-points) on 16 vCPUs, summing to 1.8 min.", "BoltzTraP2, band interpolation and Boltzmann transport (10 atoms, 3 bands, 288 irreducible k-points): 7 s on 4 vCPUs (AMD EPYC).", "Together these used 34 vCPU-minutes."]}}